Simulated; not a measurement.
{"formula": "C16H11CdIN2O", "space_group": "P-1", "property": "orbital make-up of the electronic states", "method": {"name": "r²SCAN+rVV10, with Löwdin's projections of the states", "program": "our DFT code", "known_error": "In our tests on 61 crystals, our DFT code and VASP agreed within 0.05 eV on a centre and 1 point on a share nine times in ten, but another choice of orbitals often changes a share by 10 to 60% of itself, and typically moves a centre by 0.1 eV, or by 0.3 for an early metal's d and 0.7 for a metal's p."}, "notes": ["Our DFT code projects the states on free atoms' orbitals, made orthogonal by Löwdin's method, and our own script averages over energy, so counts and shares are approximate.", "A shell's centre is the mean energy of the middle 80% of its filled states, over all its element's atoms, and its marks are the means around their 10% and 90% points. Its count includes its share of the bonds, so a formally empty shell has one too.", "In our tests against measurement (in arXiv:1505.05245 and arXiv:2007.11150), r²SCAN put the d states of Zn and Cd 1.6 to 3.2 eV too high.", "Energies are from the valence-band top, and states are counted down to −12 eV, or −17 for Cd 4d. A shell may have gaps between its marks, so its centre is a mean and needn't be a level. Weight in a distant band can pull a mark far out, and the centre too.", "The shares of the highest filled and the lowest empty state are means over any states that are degenerate with them. Those within 0.3 eV can differ, since a flatter band nearby can outweigh that state.", "The rest of the states lies in shells that aren't named, such as most elements' outer s, or in no orbital, as between the atoms. Most metals' empty p shells aren't projected on, so their neighbours' counts and shares take in part of that weight.", "These states are calculated without spin–orbit coupling, which would split I 5p.", "The remaining notes are on the crystal's structure and ground state.", "The gap in r²SCAN+rVV10 is typically 20 to 30% too narrow, by our tests."], "caution": "Some of these results are doubtful; see the notes after them.", "structure": {"cell": {"a": 8.531, "b": 9.004, "c": 10.183, "alpha": 78.18, "beta": 77.79, "gamma": 76.69}, "sites": [["N", "2i", 0.0698, 0.1855, 0.231], ["N", "2i", 0.2849, 0.7044, 0.8392], ["H", "2i", 0.0077, 0.1056, 0.0765], ["H", "2i", 0.092, 0.826, 0.1739], ["H", "2i", 0.1401, 0.2451, 0.3919], ["H", "2i", 0.2035, 0.7583, 0.387], ["H", "2i", 0.2563, 0.4483, 0.2716], ["H", "2i", 0.2504, 0.7341, 0.5907], ["H", "2i", 0.2817, 0.0737, 0.5559], ["H", "2i", 0.4122, 0.0706, 0.096], ["H", "2i", 0.4103, 0.237, 0.8611], ["H", "2i", 0.4708, 0.5665, 0.3132], ["H", "2i", 0.4864, 0.9898, 0.6848], ["Cd", "2i", 0.0852, 0.5688, 0.8281], ["C", "2i", 0.0591, 0.0709, 0.1695], ["C", "2i", 0.1057, 0.9165, 0.2235], ["C", "2i", 0.1345, 0.1492, 0.3443], ["C", "2i", 0.1691, 0.8789, 0.3433], ["C", "2i", 0.189, -0.0031, 0.4051], ["C", "2i", 0.2563, 0.5658, 0.0667], ["C", "2i", 0.2581, 0.9713, 0.5285], ["C", "2i", 0.2831, 0.8352, 0.6126], ["C", "2i", 0.3101, 0.5305, 0.1914], ["C", "2i", 0.3303, 0.6757, 0.9627], ["C", "2i", 0.34, 0.8126, 0.7415], ["C", "2i", 0.4309, 0.5994, 0.215], ["C", "2i", 0.4465, 0.7509, 0.9908], ["C", "2i", 0.4463, 0.9003, 0.7648], ["C", "2i", 0.4982, 0.7091, 0.1181], ["C", "2i", 0.4987, 0.133, 0.1134], ["O", "2i", 0.1425, 0.5054, 0.0405], ["I", "2i", 0.1874, 0.398, 0.6221]], "relaxed_in": "r²SCAN+rVV10", "starting_structure": "a measured one from the Crystallography Open Database"}, "values": {"filled_shells": {"N 2p": {"electrons_per_atom": 3.5, "centre_eV": -4.96, "lower_mark_eV": -9.7, "upper_mark_eV": -2.0}, "H 1s": {"electrons_per_atom": 0.7, "centre_eV": -6.49, "lower_mark_eV": -10.2, "upper_mark_eV": -3.9}, "Cd 4d": {"electrons_per_atom": 10.0, "centre_eV": -7.53, "lower_mark_eV": -8.1, "upper_mark_eV": -6.0}, "C 2p": {"electrons_per_atom": 2.7, "centre_eV": -5.53, "lower_mark_eV": -9.9, "upper_mark_eV": -1.7}, "O 2p": {"electrons_per_atom": 4.9, "centre_eV": -4.05, "lower_mark_eV": -8.4, "upper_mark_eV": -0.8}, "I 5p": {"electrons_per_atom": 5.6, "centre_eV": -1.3, "lower_mark_eV": -2.4, "upper_mark_eV": -0.7}}, "shares_within_0.3_eV_of_the_valence_band_top_percent": {"C 2p": 71, "O 2p": 21, "N 2p": 4, "I 5p": 2, "the rest": 2}, "shares_within_0.3_eV_of_the_conduction_band_bottom_percent": {"C 2p": 80, "N 2p": 14, "O 2p": 1, "the rest": 4}, "shares_of_the_highest_filled_state_percent": {"C 2p": 69, "O 2p": 24, "N 2p": 4, "I 5p": 1, "the rest": 2}, "shares_of_the_lowest_empty_state_percent": {"C 2p": 79, "N 2p": 15, "O 2p": 1, "the rest": 4}}, "ground_state": {"method": "r²SCAN+rVV10", "program": "our DFT code", "energy_above_hull_meV_per_atom": 195, "magnetic_order": "none"}, "notes_on_the_results": {"notes": ["What a shell has below the lowest energy that is counted, as in the 2s bands of N, O and F, is left out, so its count can be short. That limit may run through a band here, so the marks and centres of H 1s may depend on it.", "The remaining notes are on the crystal's structure and ground state.", "Its volume ends 5% smaller than in the measured structure from which it began. The calculation leaves out thermal and zero-point expansion."]}, "run_times": {"this_property": ["Our DFT code, r²SCAN+rVV10 single point with density of states (64 atoms, 3×3×3 k-mesh, 294-point k-mesh for the density of states): 3.4 min on 16 vCPUs (AMD EPYC)."]}}